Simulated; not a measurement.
{"formula": "Ni2S3", "space_group": "R-3", "property": "magnetocrystalline anisotropy and orbital moments", "method": {"name": "r²SCAN with spin–orbit coupling, in the projected form, by second variation, summed by tetrahedra, without the spins' canting", "program": "dft", "known_error": "On 20 ferromagnetic metals in our tests, given their measured structures and orders, it had the measured easy direction for 16 and the anisotropy constant within a factor of two for 10, but another order can reverse its sign. r²SCAN has no unique form for spins that can tilt. On 60 random magnets with small cells, in the DFT code but with smearing, older PAW data and coarser k-meshes, the spin–orbit part in its multicollinear form, which we trust less, differed from the projected form's by a median of 21%, and had the other sign for 6."}, "notes": ["The anisotropy is for 0 K, and includes the dipolar energy. We haven't tested the orbital moments against measurements.", "The remaining notes are on the crystal's structure and ground state.", "Without a U, r²SCAN can turn an insulating sulfide or selenide with moments into a metal, as r²SCAN did GaV₄S₈ in our tests, though most such metals had no gap in HSE06 either.", "r²SCAN can give a metal moments that are too large, or that the real one lacks, and can choose the wrong order."], "structure": {"cell": {"a": 5.828, "c": 15.991}, "sites": [["Ni", "3a", 0, 0, 0], ["Ni", "3b", 0, 0, 0.5], ["Ni", "6c", 0, 0, 0.1741], ["S", "18f", 0.0007, 0.3191, 0.091]], "relaxed_in": "r²SCAN", "starting_structure": "a calculated one from the Alexandria database"}, "values": {"anisotropy_constant_MJ_per_m3": 0.0075, "anisotropy_energy_meV_per_magnetic_atom": 0.0037, "easy_axis": "c", "direction_is_clear_of_the_k_point_error": true, "orbital_moments_μB": {"spins along c": {"Ni1": 0.053, "Ni2": 0.051, "Ni3": 0.008}, "spins along a": {"Ni1": 0.055, "Ni2": 0.053, "Ni3": 0.006}}}, "ground_state": {"method": "r²SCAN", "program": "dft", "energy_above_hull_meV_per_atom": 90, "magnetic_order": "ferrimagnetic"}, "notes_on_the_results": {"notes": ["In the calculated order, spins are opposed in all of the Ni1–Ni2 pairs at 4.29 Å and in none of the Ni1–Ni1 pairs at 5.83 Å. An element's sites are numbered as they come in the structure. The real crystal's pattern can be another.", "Spin–orbit coupling is added to the collinear state by second variation. In r²SCAN the spin moments within atomic spheres are Ni1 −0.95, Ni2 0.99, Ni3 0.11 μB.", "The easy axis is c. Spins at right angles to it, along a, cost 0.0037 meV per magnetic atom more, so K = 0.0075 MJ/m³, to within about 0.0032 from the k-points and how they are summed.", "In meV per magnetic atom, the energy along a less that along c is made of +0.0031 from spin–orbit coupling in second variation with smearing, +0.0019 from removing the smearing and −0.0013 from the dipolar fields between the atoms (without a sample's shape). Half the change in each element's spin–orbit energy is Ni −0.0040, S +0.0056. That splits what two elements cause together equally between them, and would add up to the first part if second order were exact. Here the shares add up to +0.0017, which is far from it, so they are at best a rough guide to which element causes the anisotropy.", "Orbital moments are means over a site's atoms, projected on orthogonalised (Löwdin) atomic orbitals, in second variation, and positive where parallel to the atom's spin.", "The dipolar part is summed over the spin density of the run without spin–orbit coupling. It leaves out each atom's field on itself, taking an atom to be all the points that lie nearest to it. With touching spheres as the atoms, it would be −0.0012 meV per magnetic atom, in place of −0.0013.", "In its projected form, r²SCAN sees the spin density only along the direction that is being tested, so a tilt of the spins away from that direction has no exchange field. Symmetry lets the spins cant when they lie along some of these directions. The projected form leaves out the energy of that canting, which can exceed the whole anisotropy, and reverse its sign.", "The finest k-mesh has 2,744 points. The directions' energies are summed on it by tetrahedra, which have no smearing but converge more slowly with the k-mesh. The density, the spin and orbital moments and the elements' shares have a Gaussian smearing of 0.1 eV. The PAW data and the cutoff, of 528 eV, are the defaults of the DFT code."]}, "run_times": {"this_property": ["r²SCAN single point (10 atoms, 7×7×7 k-mesh, spin-polarised): 46 s on 4 vCPUs (Intel Xeon).", "NumPy and SciPy, dipolar sum over the spin density: 8 s on 4 vCPUs (Intel Xeon).", "r²SCAN single point with force-theorem magnetic anisotropy, continued from the converged state (10 atoms, 7×7×7 k-mesh, 14×14×14 k-mesh for the non-self-consistent bands, spin-polarised): 6.8 min on 4 vCPUs (Intel Xeon).", "Together these used 31 vCPU-minutes."]}}